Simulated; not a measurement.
{"material": "amorphous Sb₃₇Ge₃₂S₃₁", "family": "selector and phase-change alloys", "design": {"base": "Ge", "second": "S", "second_percent": 31, "third": "Sb", "third_percent": 37, "fourth": null, "fourth_percent": 0}, "nominal_atomic_percent": {"Ge": 32.0, "S": 31.0, "Sb": 37.0}, "method": "A learned potential (a NEP) cooled 6 melts of about 100 atoms (starting temperature 1200 K) at 0.7 K/ps, under 0.3 GPa, and another, PET-MAD, annealed them. r²SCAN+rVV10 then relaxed each glass's atoms and volume at 0 K. The melts were cooled under a load, which was chosen to bring six trial glasses near their measured densities. So fast a quench leaves more disorder than a real glass has, and the composition may really crystallise or unmix. The cells were relaxed in r²SCAN+rVV10 at one k-point, without spin, first by VASP and then more tightly by our DFT code, which moved a cell's atoms by up to 0.13 Å. The density, the neighbours, the spectrum and HSE06's levels are our DFT code's, of the cells as it left them. The moduli, the formation energy and any dielectric constant are VASP's, of the cells as VASP had left them. A cell counts as relaxed if no force is over 0.15 eV/Å. A learned potential proposes how the ions follow a strain or a field, and directions in which it slides are pinned. That can leave one cell's modulus a fifth too high. The moduli are Voigt's averages, an upper bound. Neighbours are counted within 0.4 Å of the sum of their covalent radii but not across four-membered rings, and their means are over the atoms. The mean bond length averages each kind of bond's median. The formation energy is from the elements' crystals and molecules, whose runs had their own cutoff and k-meshes, with no correction. The electrons' responses are plain r²SCAN's. The spectrum is our DFT code's, of independent electrons on a 2×2×2 mesh, with the empty bands raised by HSE06's shift. Tauc's line is fitted where α is 100,000 to 400,000 per cm. The index is at 1550 nm, from that spectrum alone. The index leaves out the defects' absorption, below the Tauc gap or under 0.25 eV in r²SCAN. A nearly gapless cell's index can be a fifth from the others'. In plain r²SCAN the mean gap of the cells is 0.39 eV at Γ, but 0.13 eV on the spectrum's mesh, so a gap at Γ can overstate a cell's band gap.", "check_against_measurements": {"summary": "Against measurements on chalcogenide films and glasses, this method's mean error, and its root-mean-square error in a change, were: density 3% low and 4% (32 cases, and 1 with no value); Young's modulus 14% low and 20% (32 cases); index 7% high and 11% (18 cases); dielectric constant κ 4% high and 24% (8 cases, and 2 with no value); Tauc gap 22% low and 29% (27 cases). Over amorphous materials of all sorts, they were 1% high and 2% for 50 bond lengths, and 1% high and 13% for 53 coordination numbers. Between like materials the Tauc gap did no better than predicting no change. There were too few cases to judge dielectric constant κ. No formation energy or thermal conductivity was compared. The check didn't have our DFT code's relaxation, spectra and levels, so the errors with those are untested.", "properties": {"density": {"bar": "met", "least_change_taken_as_resolved": "10%"}, "Young's modulus": {"bar": "missed, with an error in a change of 20%, against a bar of 13% and 44% for predicting no change", "least_change_taken_as_resolved": "22%"}, "refractive index": {"bar": "missed, with an error in a change of 11%, against a bar of 3.5% and 22% for predicting no change", "least_change_taken_as_resolved": "13%"}, "mean bond length": {"bar": "missed, with an error in a change of 2.7% among films, against a bar of 2% and 22% for predicting no change", "least_change_taken_as_resolved": "4%"}, "mean coordination number": {"bar": "missed, with an error in a change of 13% (15% among films), against a bar of 10% and 69% for predicting no change", "least_change_taken_as_resolved": "17%"}}, "failed": {"Tauc gap, between like materials": "an error in a change of 29%, against a bar of 9% and 24% for predicting no change"}}, "density_g_per_cm3": {"mean": 4.787, "standard_error": 0.018, "cells": 6}, "youngs_modulus_gpa": null, "refractive_index": null, "tauc_gap_ev": null, "mean_coordination": {"mean": 3.04, "standard_error": 0.013, "cells": 6}, "mean_bond_length_angstrom": {"mean": 2.558, "standard_error": 0.004, "cells": 6}, "formation_energy_ev_per_atom": {"mean": -0.029, "standard_error": 0.005, "cells": 6}, "reuss_lower_bound_on_youngs_modulus_gpa": null, "neighbours": {"Ge": {"Ge": {"number": 0.99, "median_distance_angstrom": 2.488}, "S": {"number": 1.573, "median_distance_angstrom": 2.275}, "Sb": {"number": 1.266, "median_distance_angstrom": 2.709}}, "S": {"Ge": {"number": 1.624, "median_distance_angstrom": 2.275}, "Sb": {"number": 0.484, "median_distance_angstrom": 2.494}}, "Sb": {"Ge": {"number": 1.095, "median_distance_angstrom": 2.709}, "S": {"number": 0.405, "median_distance_angstrom": 2.494}, "Sb": {"number": 1.64, "median_distance_angstrom": 2.897}}}, "spectrum": {"note": "Near and below the gap it includes the defect states that so fast a quench leaves. There one cell's transition can dominate, and so coarse a mesh can exaggerate it. Points that those lowest transitions dominate are left out.", "photon_energy_ev": [0.8, 1.3, 1.8, 2.3, 2.8, 3.3], "epsilon_2": [10.211, 9.815, 12.239, 13.432, 13.921, 14.065]}, "each_cells_hse06_gap_between_levels_at_gamma_ev": [0.502, 0.577, 0.428, 0.635, 0.657, 0.459], "hse06_shift_of_the_spectrum_ev": 0.247, "each_cells_refractive_index": null, "notes_on_the_results": {"why_null": "Values of refractive_index, each_cells_refractive_index and tauc_gap_ev that aren't known to be sound are left out. Values of youngs_modulus_gpa and reuss_lower_bound_on_youngs_modulus_gpa that aren't known to be sound are left out.", "remarks": ["Cell 1 gave no response to a field. As VASP had left it, its ε∞ was very uneven or far too large, as a level in the gap can make it, and is left out.", "Cell 2 gave no response to a field. As VASP had left it, its gap in r²SCAN is under 0.25 eV on the spectrum's finer mesh, which is too narrow for a finite field, and its response is left out.", "Cell 3 gave no response to a field. As VASP had left it, its gap in r²SCAN is under 0.25 eV, which is too narrow for a finite field.", "Cell 4 gave no response to a field. The electrons didn't reach self-consistency.", "HSE06's highest filled and lowest empty levels at Γ may be a defect's.", "HSE06's shift is how much further apart it puts the six levels on each side of the gap, on average, than r²SCAN does.", "Tauc's line is fitted to the cells' mean r²SCAN spectrum of independent electrons, raised by HSE06's shift, where α is 100,000 to 400,000 cm⁻¹.", "The cells that have a spectrum have a mean density of 4.787 g/cm³."]}, "run_times": ["melt and quench on a learned NEP in LAMMPS, and an anneal on PET-MAD-S 1.6, 6 runs (97 to 103 atoms): 974 to 1,305 s each on 4 vCPUs (AMD EPYC).", "r²SCAN+rVV10 relaxation in our DFT code, 6 runs (97 to 103 atoms): 46 to 67 s each on 8 vCPUs (AMD EPYC).", "r²SCAN optical spectrum and HSE06 levels in our DFT code, 6 runs (97 to 103 atoms): 92 to 116 s each on 16 vCPUs (AMD EPYC)."]}